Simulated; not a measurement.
{"formula": "W2FeRh9", "space_group": "P4/mmm", "property": "orbital make-up of the electronic states", "method": {"name": "r²SCAN, with Löwdin's projections of the states", "program": "our DFT code", "known_error": "In our tests on 61 crystals, our DFT code and VASP agreed within 0.05 eV on a centre and 1 point on a share nine times in ten, but another choice of orbitals often changes a share by 10 to 60% of itself, and typically moves a centre by 0.1 eV, or by 0.3 for an early metal's d and 0.7 for a metal's p."}, "notes": ["Our DFT code projects the states on free atoms' orbitals, made orthogonal by Löwdin's method, and our own script averages over energy, so counts and shares are approximate.", "A shell's centre is the mean energy of the middle 80% of its filled states, over all its element's atoms, and its marks are the means around their 10% and 90% points. Its count includes its share of the bonds, so a formally empty shell has one too.", "Energies are from the Fermi level, and states are counted down to −12 eV, or −17 for W 5d. A shell may have gaps between its marks, so its centre is a mean and needn't be a level. Weight in a distant band can pull a mark far out, and the centre too.", "Densities of states are of both spins, and are converged to about 5%, except beside narrow peaks and in dips. Those at the Fermi level are averaged over about 0.1 eV, so beside a steep edge they take in its tail.", "The rest of the states lies in shells that aren't named, such as most elements' outer s, or in no orbital, as between the atoms. Most metals' empty p shells aren't projected on, so their neighbours' counts and shares take in part of that weight.", "These states are calculated without spin–orbit coupling, which would split W 5d.", "The remaining notes are on the crystal's structure and ground state.", "r²SCAN puts the magnetic metals Cr, Fe and Co too low in energy beside many of their compounds, so one that has been made can seem unstable, most of all where that element is among its competing phases.", "r²SCAN can give a metal moments that are too large, or that the real one lacks, and can choose the wrong order."], "values": {"filled_shells": {"W 5d": {"electrons_per_atom": 4.7, "centre_eV": -3.68, "lower_mark_eV": -5.9, "upper_mark_eV": -1.1}, "Fe 3d": {"electrons_per_atom": 6.4, "centre_eV": -3.82, "lower_mark_eV": -5.5, "upper_mark_eV": -1.1}, "Rh 4d": {"electrons_per_atom": 8.2, "centre_eV": -3.19, "lower_mark_eV": -5.6, "upper_mark_eV": -0.9}}, "states_at_the_fermi_level_per_eV_per_atom": 0.56, "mean_states_per_eV_per_atom_in_ranges_from_the_fermi_level": {"−1.5 to 0 eV": 1.01, "−0.3 to 0 eV": 0.6, "0 to 0.3 eV": 0.59, "0 to 1.5 eV": 0.97}, "shares_at_the_fermi_level_percent": {"Rh 4d": 71, "W 5d": 10, "Fe 3d": 6, "the rest": 12}, "states_at_the_fermi_level_per_eV_per_atom_of_its_element": {"W 5d": 0.35, "Fe 3d": 0.42, "Rh 4d": 0.53}}, "structure": {"cell": {"a": 3.82, "c": 11.448}, "sites": [["W", "2g", 0, 0, 0.3271], ["Fe", "1a", 0, 0, 0], ["Rh", "1c", 0.5, 0.5, 0], ["Rh", "2e", 0, 0.5, 0.5], ["Rh", "2h", 0.5, 0.5, 0.3347], ["Rh", "4i", 0, 0.5, 0.1692]], "relaxed_in": "r²SCAN", "starting_structure": "a calculated one from the Alexandria database"}, "ground_state": {"method": "r²SCAN", "program": "our DFT code", "energy_above_hull_meV_per_atom": 7, "magnetic_order": "antiferromagnetic"}, "notes_on_the_results": {"notes": ["Within 1.5 eV of the Fermi level the density of states, per eV and atom and averaged over about 0.1 eV, is highest (1.44) at −1.35 eV. Within 1.5 eV of the Fermi level it is lowest (0.56) at −0.05 eV."]}, "run_times": {"this_property": ["Our DFT code, r²SCAN single point with density of states (24 atoms, 225 k-points, 1,377-point k-mesh for the density of states, spin-polarised): 2.4 min on 16 vCPUs (AMD EPYC)."]}}